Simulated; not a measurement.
{"material": "amorphous Al₄₂B₂₉Ca₁₇Si₁₂ oxide", "family": "silicate glasses and oxynitrides", "design": {"base": "Al", "second": "B", "second_percent": 29, "third": "Si", "third_percent": 12, "fourth": "Ca", "fourth_percent": 17, "nitrogen": 0}, "nominal_atomic_percent": {"Al": 16.97, "B": 11.72, "Ca": 6.87, "O": 59.6, "Si": 4.85}, "method": "One cell of this glass, which learned potentials quenched from the melt and DFT then relaxed. One cell's values scatter about the glass's. Springs kept the hot anions from pairing. So fast a quench leaves more disorder than a real glass has, and the composition may really crystallise or unmix. VASP then calculated the cells in r²SCAN+rVV10 at one k-point, without spin. A cell counts as relaxed if no force is over 0.15 eV/Å. A learned potential proposes how the ions follow a strain or a field, and directions in which it slides are pinned. That can leave one cell's modulus a fifth too high. The moduli are Voigt's averages, an upper bound. Neighbours are counted within 1.32 times the cation's usual distance to its three nearest anions, and their means are over the cations. The mean bond length averages each kind of bond's median. The formation energy is from the elements' crystals and molecules, whose runs had their own cutoff and k-meshes, with no correction. The electrons' responses are plain r²SCAN's. The spectrum is of independent electrons on a finer mesh, with the empty bands raised by HSE06's shift. Tauc's line is fitted where α is 30,000 to 200,000 per cm, and no gap is given where it ends well below the cells' lowest transitions. The index is at 633 nm, from ε∞ in a finite field, with that spectrum's dispersion.", "check_against_measurements": {"summary": "Against measurements on dense films and bulk glasses of oxides and oxynitrides, this method's mean error, and its root-mean-square error in a change, were: density 1% low and 5% (45 cases); Young's modulus 18% low and 21% (29 cases); index 1% high and 3% (34 cases); dielectric constant κ 3% low and 37% (76 cases); Tauc gap 13% low and 23% (31 cases, and 1 with no value). Over amorphous materials of all sorts, they were 1% high and 2% for 50 bond lengths, and 1% high and 13% for 53 coordination numbers. No formation energy or thermal conductivity was compared.", "properties": {"density": {"bar": "met", "least_change_taken_as_resolved": "12%"}, "Young's modulus": {"bar": "missed, with an error in a change of 21% (23% among films), against a bar of 11% and 64% for predicting no change", "least_change_taken_as_resolved": "26%"}, "refractive index": {"bar": "missed, with an error in a change of 4.1% among films, against a bar of 3.5% and 19% for predicting no change", "least_change_taken_as_resolved": "7%"}, "dielectric constant κ": {"bar": "missed, with an error in a change of 37% (45% among films), against a bar of 15% and 90% for predicting no change", "least_change_taken_as_resolved": "45%"}, "Tauc gap": {"bar": "missed, with an error in a change of 23%, against a bar of 9% and 39% for predicting no change", "least_change_taken_as_resolved": "26%"}, "mean bond length": {"bar": "missed, with an error in a change of 2.7% among films, against a bar of 2% and 22% for predicting no change", "least_change_taken_as_resolved": "4%"}, "mean coordination number": {"bar": "missed, with an error in a change of 13% (15% among films), against a bar of 10% and 69% for predicting no change", "least_change_taken_as_resolved": "17%"}}}, "atoms_in_the_cell": {"Al": 17, "B": 11, "Ca": 7, "O": 59, "Si": 5}, "density_g_per_cm3": 2.745, "youngs_modulus_gpa": 101.106, "mean_coordination": 4.375, "mean_bond_length_angstrom": 1.864, "formation_energy_ev_per_atom": -3.06, "static_dielectric_constant": 7.016, "refractive_index": 1.618, "tauc_gap_ev": 6.66, "bulk_modulus_gpa": 80.682, "shear_modulus_gpa": 39.154, "electronic_dielectric_constant": 2.583, "hse06_gap_between_levels_at_gamma_ev": 5.712, "failures": [], "structure_from_the_learned_potential": {"cubic_cell_side_angstrom": 10.568, "positions_angstrom": {"Al": [[7.19, 6.865, 0.539], [10.493, 1.775, 4.785], [1.67, 5.559, 7.115], [8.818, 0.679, 0.422], [0.701, 5.007, 1.869], [6.693, 7.508, 6.171], [7.92, 3.244, 9.322], [9.487, 9.251, 5.397], [5.341, 5.932, 4.339], [7.957, 0.664, 3.551], [3.502, 7.771, 3.373], [3.863, 9.493, 5.877], [3.233, 3.691, 5.682], [10.189, 6.444, 4.735], [5.5, 1.54, 5.532], [2.818, 8.275, 8.543], [0.547, 7.908, 2.699]], "B": [[1.538, 9.704, 6.348], [1.958, 5.666, 9.922], [8.909, 4.219, 4.098], [3.646, 6.673, 6.083], [8.081, 9.028, 9.465], [5.892, 2.367, 0.837], [3.769, 1.58, 0.658], [1.894, 2.809, 3.285], [1.181, 2.528, 7.372], [6.614, 5.042, 7.747], [9.09, 4.959, 0.409]], "Ca": [[5.515, 9.518, 0.175], [9.986, 0.495, 8.183], [2.903, 0.139, 3.242], [3.876, 4.685, 1.396], [9.278, 6.734, 8.025], [4.951, 2.464, 8.541], [1.054, 2.184, 0.264]], "O": [[2.141, 8.541, 2.707], [10.179, 8.18, 4.186], [3.63, 2.75, 10.554], [6.582, 0.966, 6.759], [2.928, 2.981, 4.133], [1.115, 5.675, 8.865], [9.317, 0.414, 4.73], [10.081, 4.162, 0.932], [0.566, 6.142, 3.178], [6.635, 1.856, 4.116], [0.5, 1.773, 6.437], [7.054, 3.738, 7.867], [4.34, 7.835, 9.379], [8.344, 8.186, 6.154], [5.597, 8.989, 6.706], [7.229, 9.704, 3.751], [4.751, 8.971, 2.971], [2.78, 0.818, 1.101], [9.579, 8.736, 9.277], [9.827, 3.353, 4.575], [8.677, 4.774, 9.672], [10.405, 8.249, 1.186], [1.07, 1.721, 3.429], [5.22, 0.089, 8.786], [1.58, 8.653, 9.691], [5.778, 3.232, 1.921], [4.153, 6.193, 3.082], [10.529, 0.09, 0.082], [3.329, 5.434, 9.724], [3.445, 7.86, 5.181], [4.458, 0.287, 4.997], [5.141, 1.188, 0.948], [2.649, 9.541, 7.289], [8.523, 5.939, 1.135], [7.799, 9.916, 10.56], [2.953, 5.446, 5.645], [5.619, 6.018, 0.273], [7.287, 6.041, 7.125], [8.056, 3.779, 3.091], [7.738, 9.76, 8.212], [5.056, 6.412, 6.034], [0.228, 9.496, 6.66], [8.936, 1.883, 9.664], [2.021, 10.036, 5.164], [7.399, 7.764, 9.602], [6.523, 2.724, 10.294], [1.679, 5.81, 0.676], [5.392, 5.297, 8.364], [0.259, 6.212, 6.331], [8.443, 1.191, 2.007], [1.164, 2.123, 8.634], [8.785, 5.489, 4.502], [5.722, 4.276, 4.28], [1.788, 3.643, 2.196], [1.884, 3.681, 6.921], [2.932, 6.906, 7.369], [6.465, 7.321, 4.277], [6.721, 8.055, 1.702], [4.538, 2.78, 6.339]], "Si": [[6.284, 10.224, 7.656], [6.327, 8.54, 3.167], [4.733, 6.247, 9.502], [0.183, 9.029, 10.413], [6.569, 3.318, 3.345]]}}, "structure_relaxed_by_dft": {"cubic_cell_side_angstrom": 10.553, "positions_angstrom": {"Al": [[7.189, 6.848, 0.54], [10.476, 1.775, 4.77], [1.663, 5.556, 7.109], [8.797, 0.692, 0.422], [0.703, 4.984, 1.874], [6.678, 7.499, 6.167], [7.905, 3.237, 9.295], [9.467, 9.247, 5.386], [5.333, 5.919, 4.343], [7.935, 0.67, 3.551], [3.491, 7.752, 3.36], [3.855, 9.485, 5.865], [3.224, 3.688, 5.683], [10.158, 6.448, 4.738], [5.495, 1.551, 5.522], [2.826, 8.284, 8.54], [0.533, 7.884, 2.692]], "B": [[1.532, 9.698, 6.334], [1.95, 5.664, 9.915], [8.897, 4.227, 4.089], [3.638, 6.669, 6.079], [8.073, 9.018, 9.45], [5.893, 2.364, 0.841], [3.78, 1.55, 0.651], [1.896, 2.796, 3.282], [1.179, 2.52, 7.366], [6.607, 5.028, 7.723], [9.09, 4.936, 0.399]], "Ca": [[5.516, 9.504, 0.18], [9.956, 0.499, 8.163], [2.91, 0.123, 3.222], [3.869, 4.682, 1.398], [9.26, 6.732, 8.026], [4.932, 2.479, 8.534], [1.08, 2.171, 0.262]], "O": [[2.127, 8.516, 2.695], [10.162, 8.177, 4.177], [3.635, 2.736, 10.55], [6.583, 0.96, 6.735], [2.925, 2.966, 4.141], [1.11, 5.675, 8.854], [9.298, 0.417, 4.721], [10.078, 4.13, 0.924], [0.546, 6.122, 3.181], [6.63, 1.86, 4.113], [0.494, 1.778, 6.422], [7.043, 3.721, 7.835], [4.343, 7.827, 9.374], [8.326, 8.179, 6.136], [5.578, 8.973, 6.698], [7.205, 9.7, 3.747], [4.74, 8.95, 2.943], [2.792, 0.769, 1.071], [9.571, 8.734, 9.256], [9.825, 3.358, 4.553], [8.68, 4.762, 9.637], [10.372, 8.238, 1.184], [1.07, 1.702, 3.415], [5.203, 0.098, 8.773], [1.585, 8.651, 9.685], [5.758, 3.224, 1.929], [4.15, 6.177, 3.082], [10.505, 0.098, 0.095], [3.327, 5.43, 9.716], [3.45, 7.852, 5.166], [4.46, 0.29, 4.988], [5.154, 1.173, 0.953], [2.649, 9.539, 7.279], [8.521, 5.915, 1.13], [7.789, 9.906, 10.545], [2.941, 5.44, 5.643], [5.623, 6.0, 0.28], [7.278, 6.039, 7.119], [8.049, 3.79, 3.069], [7.72, 9.742, 8.199], [5.051, 6.401, 6.039], [0.22, 9.489, 6.648], [8.912, 1.874, 9.639], [2.022, 10.021, 5.148], [7.397, 7.743, 9.588], [6.511, 2.744, 10.281], [1.672, 5.803, 0.685], [5.386, 5.277, 8.36], [0.252, 6.209, 6.328], [8.395, 1.202, 2.001], [1.167, 2.097, 8.624], [8.751, 5.493, 4.511], [5.73, 4.269, 4.294], [1.8, 3.632, 2.193], [1.881, 3.679, 6.928], [2.921, 6.912, 7.367], [6.446, 7.313, 4.275], [6.737, 8.041, 1.702], [4.532, 2.779, 6.341]], "Si": [[6.269, 10.211, 7.641], [6.319, 8.526, 3.16], [4.735, 6.236, 9.493], [0.182, 9.025, 10.401], [6.568, 3.32, 3.34]]}}, "run_times": ["melt and quench on the learned potential PET-MAD-S 1.6 (with VASP's single points, to correct its pressure), 6 runs (99 to 104 atoms): 5,958 to 11,538 s each on 4 vCPUs (AMD EPYC, Intel Xeon).", "r²SCAN+rVV10 relaxation in VASP, 6 runs (99 to 104 atoms): 247 to 990 s each on 16 vCPUs (AMD EPYC, Intel Xeon).", "r²SCAN response to a field in VASP, 4 runs (99 to 104 atoms): 798 to 1,669 s each on 16 vCPUs (AMD EPYC).", "r²SCAN+rVV10 force constants in VASP, 4 runs (99 to 104 atoms): 513 to 739 s each on 16 vCPUs (AMD EPYC).", "r²SCAN+rVV10 elastic constants in VASP, 6 runs (99 to 104 atoms): 705 to 1,365 s each on 16 vCPUs (AMD EPYC).", "HSE06 levels in VASP, 4 runs (99 to 104 atoms): 156 to 180 s each on 16 vCPUs (AMD EPYC).", "r²SCAN optical spectrum in VASP, 4 runs (99 to 104 atoms): 411 to 1,553 s each on 16 vCPUs (AMD EPYC)."]}